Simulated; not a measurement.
{"formula": "Cs2Ag2TiS4", "space_group": "P4_2/mcm", "property": "the gap in a hybrid whose exact exchange follows the crystal's screening at every distance", "method": {"name": "a range-separated dielectric-dependent hybrid, starting from the crystal as relaxed in r²SCAN+rVV10", "program": "dft", "run_in": "DD-RSH-CAM with spin–orbit coupling", "in_general": "DD-RSH-CAM (Chen et al., 2018, Phys. Rev. Materials 2, 073803) has full exact exchange at short range, and at long range a share 1/ε∞, by r²SCAN. Elements beyond Ni bring spin–orbit coupling, except beside some lanthanides. Zero-point motion is omitted. On 37 semiconductors without O or Cu, at measured cells, its mean error was 0.16 eV, and plain HSE06's 0.22. Many oxides' gaps are 0.5 to 1 eV too wide. The DFT code gives the permittivity, the screening and the levels. Our own scripts fit the range, and find the band edges, taking levels between the k-mesh's points from a like hybrid of shorter range.", "caveats": ["Where a band edge is made of d levels whose shell isn't full, DD-RSH-CAM's gap can be far too wide: by 1 to 3 eV in the monoxides from MnO to NiO (Liu et al., 2020, J. Phys.: Condens. Matter 32, 015502). In our tests it is 0.7 eV too wide in TiO₂, whose shell is empty, and in LiCoO₂, whose cobalt has no moment, it is 6.5 eV where HSE06 gives 4.2."]}, "notes": ["Where a band edge is made of d levels whose shell isn't full, DD-RSH-CAM's gap can be far too wide: by 1 to 3 eV in the monoxides from MnO to NiO (Liu et al., 2020, J. Phys.: Condens. Matter 32, 015502). In our tests it is 0.7 eV too wide in TiO₂, whose shell is empty, and in LiCoO₂, whose cobalt has no moment, it is 6.5 eV where HSE06 gives 4.2."], "values": {"band_gap_by_DD-RSH-CAM_in_eV": 3.26, "excess_of_the_least_direct_gap_over_the_band_gap_by_DD-RSH-CAM_in_eV": 0.68, "electronic_permittivity_by_r²SCAN": 4.65, "inverse_range_of_the_screening_in_Å⁻¹": 1.25}, "structure": {"cell": {"a": 6.005, "c": 13.597}, "sites": [["Cs", "4i", 0.2714, 0.2714, 0], ["Ag", "4e", 0, 0.5, 0.25], ["Ti", "2b", 0, 0, 0.25], ["S", "8o", 0.2158, 0.2158, 0.3513]], "relaxed_in": "r²SCAN+rVV10", "starting_structure": "a measured one from the Crystallography Open Database"}, "notes_on_the_results": {"notes": ["The DFT code calculated the crystal as relaxed in r²SCAN+rVV10, with no atom moved, and made its orbitals self-consistent in the dielectric-dependent hybrid DD-RSH-CAM. Here its share of exact exchange falls from 100% at short range to 21.5% at long range, and the rest is PBE's. The share is half way down when two electrons are 0.38 Å apart.", "The share at long range is the inverse of the electronic permittivity, which by perturbation theory in r²SCAN is 4.65, the mean of the principal values 4.12, 4.91 and 4.91.", "The inverse range, μ = 1.25 Å⁻¹, is fitted to the screening, as calculated at 2022 wavevectors in the random-phase approximation on r²SCAN's bands.", "Band gap in DD-RSH-CAM, with spin–orbit coupling: 3.26 eV, indirect, from M to Γ. The least direct gap is 3.94 eV, at M. Without the coupling the band gap is 3.27 eV. The change that the coupling makes was found on a coarser k-mesh."]}, "run_times": {"this_calculation": ["r²SCAN DFPT permittivity and Born charges with their ground state (18 atoms, 32 k-points, further k-points of its own for the field's response): 26 s on 16 vCPUs (AMD EPYC).", "RPA@r²SCAN dielectric matrix at one q-point with its ground state (18 atoms, 2 k-points, 2,045 empty bands, 150 eV screening cutoff): 4.5 min on 16 vCPUs (Intel Xeon).", "DD-RSH-CAM single point, 2 runs (18 atoms): 50 s (8 k-points) and 1.7 min (18 k-points) on 16 vCPUs (Intel Xeon).", "DD-RSH-CAM's screened stand-in single point with band energies, 2 runs (18 atoms): 96 s (8 k-points, bands at 3 k-points) and 4.9 min (18 k-points, bands at 4 k-points) on 16 vCPUs (Intel Xeon).", "r²SCAN+SOC single point with band energies (18 atoms, 16 k-points, with a search for the band edges over many further k-points): 13 s on 16 vCPUs (AMD EPYC).", "DD-RSH-CAM+SOC single point (18 atoms, 8 k-points): 8.6 min on 16 vCPUs (Intel Xeon).", "Together these used 6.1 vCPU-hours."]}}